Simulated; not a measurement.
{"formula": "Ba2LaAg2TaO8", "space_group": "P4/mmm", "property": "plasma frequency and Fermi velocity", "method": {"name": "r²SCAN", "program": "The DFT code and BoltzTraP2 26.3.1", "known_error": "In our tests on 28 metals, its plasma frequencies missed the measured ones by 13% in the median and were mostly too high, most of all in the magnets Fe and FeSn, at 1.7 and 2.6 times the measured."}, "notes": ["BoltzTraP2 interpolated the bands from 266 irreducible k-points. The sums over the Fermi surface are at 300 K, without spin–orbit coupling. The plasma frequency is Drude's, unscreened. All electrons are taken to have one mean free path λ, which isn't calculated. Correlations that make electrons heavier are left out."], "caution": "The crystal's structure or ground state is in some doubt; see the notes after the results.", "structure": {"cell": {"a": 4.122, "c": 12.162}, "sites": [["Ag", "2g", 0, 0, 0.1348], ["Ba", "2h", 0.5, 0.5, 0.31], ["La", "1c", 0.5, 0.5, 0], ["Ta", "1b", 0, 0, 0.5], ["O", "2e", 0, 0.5, 0.5], ["O", "2g", 0, 0, 0.3413], ["O", "4i", 0, 0.5, 0.1265]], "relaxed_in": "r²SCAN", "starting_structure": "a calculated one from the Open Quantum Materials Database"}, "values": {"plasma_frequency_eV": 3.2, "rms_fermi_velocity_1e5_m_per_s": 7.35, "resistivity_times_mean_free_path_1e-16_ohm_m2": 38.3, "lowest_plasma_frequency_eV": 0.48, "highest_plasma_frequency_eV": 3.91, "resistivity_times_mean_free_path_along_best_axis_1e-16_ohm_m2": 26.0, "resistivity_times_mean_free_path_along_worst_axis_1e-16_ohm_m2": 696}, "ground_state": {"method": "r²SCAN", "program": "dft", "energy_above_hull_meV_per_atom": 32, "magnetic_order": "none"}, "notes_on_the_results": {"notes": ["The plasma frequency is 3.91 eV in the ab plane and 0.48 along c, with a root mean square of 3.20. On their own k-mesh, these sums have 0.11 states per eV and atom at the Fermi level.", "The resistivity times λ is 26.0 × 10⁻¹⁶ Ω m² in the ab plane and 696 along c, with a harmonic mean of 38.3.", "The remaining notes are on the crystal's structure and ground state.", "By the formula's charges, there are holes on its Ag or its anions, which r²SCAN may spread too far. So the real crystal may have moments or a gap, as most other salts with such holes do in our calculations."]}, "run_times": {"this_property": ["r²SCAN single point with band energies, 5 runs (14 atoms, 256 k-points): from 8 s (bands at 50 k-points) to 19 s (bands at 320 k-points) on 16 vCPUs (AMD EPYC), summing to 68 s.", "BoltzTraP2, band interpolation and Boltzmann transport, 3 runs (14 atoms, 2 bands): from 3 s (50 irreducible k-points) to 4 s (266 irreducible k-points) on 4 vCPUs (Intel Xeon), summing to 10 s.", "Together these used 19 vCPU-minutes."]}}